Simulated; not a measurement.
{"formula": "Bi2Se2S", "space_group": "R3m", "property": "electronic permittivity and Born charges", "method": {"name": "HSE06 perturbation theory, with the ions held, on the structure from r²SCAN+rVV10", "program": "dft", "known_error": "In our tests of HSE06 on 19 crystals without moments, the electronic permittivity was typically 2% from the measured one, and at worst 35% too low."}, "notes": ["Those differ slightly, which adds to the error of any difference between the runs, and can by itself fail a check.", "The structure's stability wasn't tested in HSE06.", "The remaining notes are on the crystal's structure and ground state.", "The ground state's two gaps alone don't show whether spin–orbit coupling has inverted the bands.", "Without spin–orbit coupling, the gap in r²SCAN+rVV10 of a compound of Pb, Bi or Po can be far wider than the real one, as it is in PbTe and Bi₂Te₃.", "With spin–orbit coupling a gap in r²SCAN+rVV10 is usually too narrow, unless the bands are inverted, so it needn't be nearer the real one than the gap without."], "caution": "Some of these results are doubtful; see the notes after them.", "structure": {"cell": {"a": 4.104, "c": 28.899}, "sites": [["Bi", "3a", 0, 0, 0], ["Bi", "3a", 0, 0, 0.1981], ["Se", "3a", 0, 0, 0.3876], ["Se", "3a", 0, 0, 0.5985], ["S", "3a", 0, 0, 0.8168]], "relaxed_in": "r²SCAN+rVV10", "starting_structure": "a calculated one from the Open Quantum Materials Database"}, "values": {"electronic_permittivity": null, "refractive_index": null, "principal_refractive_indices": null, "birefringence": null, "reflectance_below_the_gap": null, "electronic_polarisability_Å3_per_formula_unit": null, "electronic_permittivity_tensor": null, "born_charges_e": null}, "ground_state": {"method": "r²SCAN+rVV10", "program": "dft", "energy_above_hull_meV_per_atom": 23, "magnetic_order": "none"}, "notes_on_the_results": {"notes": ["The numbers that follow are only as calculated, and are too unsure to count as results. The response to a field didn't converge with the k-points of our usual mesh, and a run on a finer one gave no result.", "Electronic permittivity ε∞, with the ions held: 14.02 in the plane of a and b and 8.22 along c, with a mean of 12.09. Well below the gap and above the vibrations, the mean gives a refractive index of 3.477, and the birefringence is 0.877, with the lower index for a field along c.", "Born charges in e, as means over directions: Bi1 +5.04 (principal values +2.43, +6.34 and +6.34), Bi2 +5.51 (principal values +2.71, +6.91 and +6.91), Se1 −2.81 (principal values −3.87, −3.87 and −0.69), Se2 −4.19 (principal values −4.76, −4.76 and −3.05), S −3.55 (principal values −4.62, −4.62 and −1.40).", "Where the gap without exact exchange is narrow or closed, as it is here, HSE06's electronic permittivity can be far off.", "Spin–orbit coupling more than halves the gap in r²SCAN+rVV10, so these values, which leave it out, may be far off.", "The remaining notes are on the crystal's structure and ground state.", "The crystal lies 23 meV per atom above another structure of this formula, one built by analogy with a form of Bi₂Te₂S, in space group R-3m."]}, "run_times": {"this_property": ["HSE06 single point (5 atoms, 64 k-points): 16 s on 16 vCPUs (AMD EPYC).", "HSE06 DFPT permittivity and Born charges with their ground state (5 atoms, 64 k-points): 10 min on 16 vCPUs (AMD EPYC).", "r²SCAN DFPT permittivity and Born charges with their ground state (5 atoms, 64 k-points): 80 s on 4 vCPUs (AMD EPYC).", "r²SCAN DFPT permittivity and Born charges with their ground state (5 atoms, 200 k-points, 675-point k-mesh for the density and further k-points of its own for the field's response): 57 s on 16 vCPUs (AMD EPYC).", "HSE06 DFPT permittivity and Born charges with their ground state, unfinished (5 atoms, 392 k-points): 10 h on 32 vCPUs (AMD EPYC).", "Together these used 323 vCPU-hours."]}}